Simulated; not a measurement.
{"formula": "In7Ga3Sn2", "space_group": "P2/m", "property": "relaxed structure and formation energy", "method": {"name": "r²SCAN", "program": "dft", "known_error": "On alloys and other crystals with few anions or none in our tests, it missed measured formation enthalpies by 0.05 eV per atom and volumes by 1.5% on average. Its competing phases and elements may have used any of our builds. Put on one zero, their energies agreed within 0.13 meV per atom in nine of ten, but about one magnetic run in fifty ended in another state."}, "notes": ["DFT took every step of the relaxation. No distortion of lower symmetry was looked for, except any that an order of spins or orbitals brings, so the crystal may be unstable against one.", "The hull is built from a list of measured and predicted phases of these elements, in the same method. Most of those were relaxed by a learned potential and then loosely by DFT, which in a few left the potential's cell as it was.", "The states at the Fermi level are averaged over about 0.1 eV.", "A label such as In1 counts that element's sites, in the structure's order.", "The formation energy is relative to tetragonal In, α-Ga and grey Sn.", "Our list of phases has no other structure of this formula, so none was compared.", "r²SCAN puts grey tin, the reference for Sn, about 0.1 eV per atom too far below white tin, the metal (against the real difference in Mehl et al., arXiv:2010.07168). So a metal's formation energy can be about 0.1 eV too high for each Sn atom, as our fit to measured intermetallics also finds, with a wide scatter. That changes its energy above the hull only where elemental Sn is a competing phase."], "caution": "Some of these results are doubtful; see the notes after them.", "structure": {"cell": {"a": 8.643, "b": 4.259, "c": 9.795, "beta": 117.15}, "sites": [["In", "1a", 0, 0, 0], ["In", "2m", 0.3198, 0, 0.7895], ["In", "2n", 0.067, 0.5, 0.79], ["In", "2n", 0.2566, 0.5, 0.5129], ["Ga", "1e", 0.5, 0.5, 0], ["Ga", "2m", 0.4649, 0, 0.3621], ["Sn", "2n", 0.3063, 0.5, 0.1676]], "relaxed_in": "r²SCAN", "before_relaxation": {"source": "a calculated one from the Alexandria database", "space_group": "P2/m", "cell": {"a": 8.299, "b": 4.31, "c": 10.063, "beta": 113.65}, "sites": [["In", "1a", 0, 0, 0], ["In", "2m", 0.3445, 0, 0.7929], ["In", "2n", 0.0666, 0.5, 0.7723], ["In", "2n", 0.2703, 0.5, 0.5187], ["Ga", "1e", 0.5, 0.5, 0], ["Ga", "2m", 0.4159, 0, 0.3601], ["Sn", "2n", 0.2904, 0.5, 0.1618]]}}, "values": {"formation_energy_eV_per_atom": 0.08, "energy_above_hull_meV_per_atom": 91, "cohesive_energy_eV_per_atom": 2.57, "band_gap_eV": 0.0, "states_at_fermi_level_per_eV_per_atom": 0.42, "unenhanced_sommerfeld_coefficient_mJ_per_K2_per_mol_of_atoms": 1.0, "density_g_per_cm3": 6.47, "volume_Å3_per_atom": 26.74, "magnetic_order": "none", "formation_energy_with_spin_orbit_eV_per_atom": 0.08, "band_gap_with_spin_orbit_eV": 0.0, "states_at_fermi_level_with_spin_orbit_per_eV_per_atom": 0.42, "dimensions_of_bonding": 3, "is_polar": false, "nearest_neighbours_Å": {"Ga–Ga": 2.48, "Ga–Sn": 2.77, "In–Ga": 2.86, "In–In": 3.01}, "neighbours": {"In1": "4 In at 3.19 Å and 4 Sn at 3.20 Å", "In2": "3 Ga (1 at 2.86 and 2 at 2.88 Å) and 4 In (2 at 3.05 and 2 at 3.29 Å)", "In3": "5 In (1 at 3.01, 2 at 3.05 and 2 at 3.19 Å), 2 Sn at 3.31 and 3.44 Å and 1 Ga at 3.35 Å", "In4": "3 In (1 at 3.01 and 2 at 3.29 Å), 4 Ga (2 at 3.02 and 2 at 3.52 Å) and 2 Sn at 3.60 and 3.64 Å", "Ga1": "2 Sn at 2.83 Å and 6 In (4 at 2.88 and 2 at 3.35 Å)", "Ga2": "1 Ga at 2.48 Å, 2 Sn at 2.77 Å and 5 In (1 at 2.86, 2 at 3.02 and 2 at 3.52 Å)", "Sn": "3 Ga (2 at 2.77 and 1 at 2.83 Å) and 8 In at 3.20 to 3.73 Å"}, "lowest_mixture_of_other_formulas": [{"formula": "In", "space_group": "Cmce", "share_of_atoms": 0.583, "formation_energy_eV_per_atom": -0.019, "lies_below_the_elements_reference": true, "structure_is_by_analogy": true}, {"formula": "Ga", "share_of_atoms": 0.25}, {"formula": "Sn", "share_of_atoms": 0.167}], "energy_above_that_mixture_meV_per_atom": 91}, "notes_on_the_results": {"notes": ["The values with spin–orbit coupling rest on a further run, with no atom moved. All the others leave it out. The coupling's change in the states at the Fermi level is only rough, above all near a band's edge, since its tetrahedra aren't corrected for the bands' curvature.", "In a separate calculation of its elastic constants at 0 K, a strain lowered the structure's energy, so it came out mechanically unstable. These values are for it undistorted.", "The crystal's relaxation moved far from the starting structure.", "No moments survive from a start with parallel spins."]}, "run_times": {"relaxation_and_ground_state": ["The learned potential PET-MAD, first guess at the structure, which DFT may not use (12 atoms): 12 s on 4 vCPUs (Intel Xeon).", "r²SCAN single point, 4 runs (12 atoms): from 8 s (96 k-points, light settings) to 30 s (32 k-points, spin-polarised) on 4 vCPUs, summing to 60 s.", "r²SCAN single point, 4 runs (12 atoms): from 6 s (96 k-points, spin-polarised, light settings) to 8 s (294 k-points) on 16 vCPUs (AMD EPYC), summing to 28 s.", "r²SCAN relaxation, 5 runs (12 atoms): from 11 s (50 k-points, 9 steps) to 25 s (270 k-points, 6 steps) on 16 vCPUs (AMD EPYC), summing to 92 s.", "r²SCAN single point with band energies (12 atoms, 144 k-points, bands at 213 k-points): 9 s on 16 vCPUs (AMD EPYC).", "r²SCAN single point with density of states (12 atoms, 72 k-points, 576-point k-mesh for the density of states): 8 s on 16 vCPUs (AMD EPYC).", "r²SCAN+SOC single point with density of states (12 atoms, 72 k-points, 576-point k-mesh for the density of states): 48 s on 16 vCPUs (AMD EPYC).", "Together these used 54 vCPU-minutes."]}}